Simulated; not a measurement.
{"formula": "UNiAs2", "space_group": "P4/nmm", "property": "band gap", "method": {"name": "HSE06, without phonons or spin–orbit coupling", "program": "dft", "known_error": "In our tests HSE06 closed several narrow gaps, of up to 0.3 eV, and an optical one of 0.75 eV. A zero can also be false where the real crystal has a lower symmetry."}, "notes": ["The remaining notes are on the crystal's structure and ground state.", "A partly filled 5f shell has several states in r²SCAN, and a calculation can end in one that is up to 0.1 eV per atom above the lowest, with another gap and another ranking of the magnetic orders. In our tests, r²SCAN's volumes for metals with moments on uranium ran from 4% too small to 7% too large.", "DFT can miss strong correlation in the 5f bands of uranium, so the real states at the Fermi level may be quite different.", "r²SCAN can give a metal moments that are too large, or that the real one lacks, and can choose the wrong order."], "caution": "Some of these results are doubtful; see the notes after them.", "values": {"band_gap_eV": 0.0}, "structure": {"origin_choice": 2, "cell": {"a": 3.963, "c": 9.308}, "sites": [["U", "2c", 0.25, 0.25, 0.2538], ["Ni", "2a", 0.75, 0.25, 0], ["As", "2b", 0.75, 0.25, 0.5], ["As", "2c", 0.25, 0.25, 0.8545]], "relaxed_in": "r²SCAN", "starting_structure": "a calculated one from the Materials Project"}, "ground_state": {"method": "r²SCAN", "program": "dft", "energy_above_hull_meV_per_atom": 20, "band_gap_eV": 0.0, "band_gap_with_spin_orbit_eV": 0.0, "magnetic_order": "antiferromagnetic"}, "notes_on_the_results": {"notes": ["HSE06's state is the lower of two that were found with the d or f orbitals filled differently, by 15 meV per atom.", "The remaining notes are on the crystal's structure and ground state.", "The ground state's moments on uranium are the spins alone, without the orbital moments that spin–orbit coupling brings. The real moments on uranium, and their order, may be quite different, and in many such metals they vanish.", "A distortion to a lower symmetry strains the crystal by up to 0.5%, which is averaged out in the structure that is given."]}, "run_times": {"this_property": ["HSE06 single point with band energies, 3 runs (8 atoms, 147 k-points, bands at 13 k-points, spin-polarised): 12 to 20 min each on 16 vCPUs (AMD EPYC), summing to 49 min.", "PBEsol+U single point, 3 runs (8 atoms, 16 k-points, spin-polarised): 16 to 63 s each on 4 vCPUs (AMD EPYC), summing to 98 s.", "PBEsol+U search for the lowest filling of the orbitals (8 atoms, 16 k-points, spin-polarised, light settings): 2.5 min on 4 vCPUs (AMD EPYC).", "HSE06 single point with band energies, with its SCF unconverged, 2 runs (8 atoms, 147 k-points, bands at 13 k-points, spin-polarised): 79 s to 2.8 min each on 16 vCPUs (AMD EPYC).", "Together these used 14 vCPU-hours."]}}